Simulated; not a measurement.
{"formula": "TiPdGe", "space_group": "P6_3mc", "property": "magnetic ground state among collinear orders", "method": {"name": "r²SCAN", "program": "dft", "known_error": "On metals with no moment on V to Ni or in an f shell in our tests, it told rightly whether a magnet has a net moment or is an antiferromagnet in 4 of 7, gave moments to 7 of 18 that have no magnetic order, and made weak magnets' moments several times too large. Its competing phases and elements may have used any of our builds. Put on one zero, their energies agreed within 0.13 meV per atom in nine of ten, but about one magnetic run in fifty ended in another state."}, "notes": ["The moments are spins alone, and a site's is that within a sphere whose radius is about 0.4 of its atom's shortest bond."], "caution": "Some of these results are doubtful; see the notes after them.", "structure": {"cell": {"a": 4.202, "c": 6.245}, "sites": [["Ti", "2a", 0, 0, 0], ["Pd", "2b", "1/3", "2/3", 0.1868], ["Ge", "2b", "1/3", "2/3", 0.7795]], "relaxed_in": "r²SCAN", "starting_structure": "a calculated one from the Open Quantum Materials Database"}, "values": {"magnetic_order": "antiferromagnetic", "kind_of_order_is_decided_in_this_method": true, "net_moment_μB_per_formula_unit": 0.0, "site_moments_μB": {"Ti": [0.39, -0.39]}, "list_of_orders": [{"order": "the ground state's order (spins opposed in 2/3 of the Ti–Ti pairs at 4.19 Å and 2/3 at 7.25 Å)", "energy_meV_per_magnetic_atom": -8.4}, {"order": "spins opposed in 2/3 of the Ti–Ti pairs at 4.19 Å and 1/3 at 7.25 Å", "energy_meV_per_magnetic_atom": -6.5}, {"order": "no moments", "energy_meV_per_magnetic_atom": 0}]}, "ground_state": {"method": "r²SCAN", "program": "dft", "energy_above_hull_meV_per_atom": 76}, "notes_on_the_results": {"notes": ["By their coarse meshes of k-points, the list's energies can be several meV off.", "The crystal lies 76 meV per atom above another structure of this formula, one from the Materials Project in space group Pnma.", "Spins are parallel out to 3.12 Å, and opposed in 2/3 of the Ti–Ti pairs at 4.20 Å and in 2/3 at 5.24 Å. The spins form alternating (100) layers, 3.6 Å apart. Only some starts reach its moments, and DFT often gives such a metal moments that the real one lacks, so this one's may not be real.", "This is the lowest state found from ten collinear starts. The list's distances and energies, per Ti, are from rougher runs with fewer k-points, on the structure relaxed from parallel spins. With the two compared states relaxed and with the full k-points, this state lies 10.4 meV per Ti below the state without moments."]}}